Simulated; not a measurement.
{"formula": "Ni5GaSi", "space_group": "P4/mmm", "property": "relaxed structure and formation energy", "method": {"name": "r²SCAN", "program": "dft", "known_error": "On alloys and other crystals with few anions or none in our tests, it missed measured formation enthalpies by 0.05 eV per atom and volumes by 1.5% on average. Its competing phases and elements may have used any of our builds. Put on one zero, their energies agreed within 0.13 meV per atom in nine of ten, but about one magnetic run in fifty ended in another state."}, "notes": ["A learned potential took the relaxation's first steps, and DFT finished it. No distortion of lower symmetry was looked for, except any that an order of spins or orbitals brings, so the crystal may be unstable against one.", "The hull is built from a list of measured and predicted phases of these elements, in the same method. Most of those were relaxed by a learned potential and then loosely by DFT, which in a few left the potential's cell as it was.", "In our tests the cohesive energies of 22 transition metals missed by 0.4 eV per atom on average, and a compound carries its elements' errors in proportion.", "The states at the Fermi level are averaged over about 0.1 eV.", "A label such as Ni1 counts that element's sites, in the structure's order.", "The formation energy is relative to ferromagnetic fcc Ni, α-Ga and diamond Si.", "Our list of phases has no other structure of this formula, so none was compared."], "caution": "Some of these results are doubtful; see the notes after them.", "structure": {"cell": {"a": 3.627, "c": 6.127}, "sites": [["Ni", "1a", 0, 0, 0], ["Ni", "4i", 0, 0.5, 0.28], ["Ga", "1c", 0.5, 0.5, 0], ["Si", "1b", 0, 0, 0.5]], "relaxed_in": "r²SCAN", "before_relaxation": {"source": "a calculated one from the Alexandria database", "space_group": "P4/mmm", "cell": {"a": 3.669, "c": 6.194}, "sites": [["Ni", "1a", 0, 0, 0], ["Ni", "4i", 0, 0.5, 0.2816], ["Ga", "1c", 0.5, 0.5, 0], ["Si", "1b", 0, 0, 0.5]]}}, "values": {"formation_energy_eV_per_atom": -0.321, "energy_above_hull_meV_per_atom": 72, "cohesive_energy_eV_per_atom": 4.72, "band_gap_eV": 0.0, "states_at_fermi_level_per_eV_per_atom": 0.71, "unenhanced_sommerfeld_coefficient_mJ_per_K2_per_mol_of_atoms": 1.66, "density_g_per_cm3": 8.06, "volume_Å3_per_atom": 11.51, "magnetic_order": "ferromagnetic", "kind_of_order_is_decided_in_this_method": false, "net_moment_μB_per_formula_unit": 0.28, "dimensions_of_bonding": 3, "is_polar": false, "nearest_neighbours_Å": {"Ni–Si": 2.26, "Ni–Ga": 2.5, "Ni–Ni": 2.5}, "neighbours": {"Ni1": "8 Ni at 2.50 Å and 4 Ga at 2.56 Å [cuboctahedron]", "Ni2": "2 Si at 2.26 Å (107° apart), 7 Ni (2 at 2.50, 4 at 2.56 and 1 at 2.70 Å) and 2 Ga at 2.50 Å", "Ga": "12 Ni (8 at 2.50 and 4 at 2.56 Å) [cuboctahedron]", "Si": "8 Ni at 2.26 Å [cube]"}, "shortest_distances_of_other_pairs_Å": {"Ga–Ga": 3.63, "Si–Si": 3.63, "Ga–Si": 4.0}, "lowest_mixture_of_other_formulas": [{"formula": "Ni6GaSi", "space_group": "P4/mmm", "share_of_atoms": 0.571, "formation_energy_eV_per_atom": -0.36, "structure_is_from": "the Materials Project"}, {"formula": "Ni4GaSi", "space_group": "Pmc2_1", "share_of_atoms": 0.429, "formation_energy_eV_per_atom": -0.437, "structure_is_by_analogy": true}], "energy_above_that_mixture_meV_per_atom": 72}, "notes_on_the_results": {"notes": ["The magnetic order is undecided, since the lowest states are too close to rank with confidence. DFT often gives a metal weak moments that the real one lacks, so this one's may not be real."]}, "run_times": {"relaxation_and_ground_state": ["The learned potential PET-OMat, first guess at the structure, which DFT may not use (7 atoms): 10 s on 4 vCPUs (AMD EPYC).", "r²SCAN single point, 14 runs: from 11 s (7 atoms, 384 k-points, light settings) to 31 s (7 atoms, 1,152 k-points, spin-polarised) on 4 vCPUs (Intel Xeon), summing to 5.0 min.", "r²SCAN relaxation (7 atoms, 486 k-points, 5 steps): 15 s on 4 vCPUs (Intel Xeon).", "r²SCAN single point with band energies (7 atoms, 1,152 k-points, bands at 260 k-points, spin-polarised): 39 s on 16 vCPUs (Intel Xeon).", "Together these used 32 vCPU-minutes."]}}